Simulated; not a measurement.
{"formula": "CsBaPuO4", "space_group": "I4mm", "property": "magnetic ground state among collinear orders", "method": {"name": "r²SCAN", "program": "dft", "known_error": "On compounds of Ce, Yb and the actinides in our tests, it told rightly whether a magnet has a net moment or is an antiferromagnet in 29 of 41, and gave moments to 30 of 43 that have no magnetic order."}, "notes": ["The moments are spins alone, and a site's is that within a sphere whose radius is about 0.4 of its atom's shortest bond.", "A label such as O1 counts that element's sites, in the structure's order.", "The values with spin–orbit coupling rest on a further run, with no atom moved and the spins started along c. All the others leave it out. A small change in an actinide's spin doesn't show that the coupling matters little.", "A partly filled 5f shell has several states in r²SCAN, and a calculation can end in one that is up to 0.1 eV per atom above the lowest, with another gap and another ranking of the magnetic orders.", "The moments on plutonium are the spins alone, without the orbital moment, which opposes the spin and is usually as large or larger. The real moments on plutonium, and their order, may be quite different, or they may vanish.", "r²SCAN puts the filled 5f levels of plutonium too high and the empty ones too low, so the real gap may be much wider than r²SCAN's, as it was by 1.5 to 2 eV in our tests of three dioxides."], "caution": "Some of these results are doubtful; see the notes after them.", "values": {"magnetic_order": "antiferromagnetic", "kind_of_order_is_decided_in_this_method": true, "net_moment_μB_per_formula_unit": 0.0, "site_moments_μB": {"Pu": [2.7, -2.7], "O1": [0.13, -0.13], "O2": [0.13, -0.13], "O3": [0.05, -0.05, 0.0]}, "with_spin_orbit": {"sizes_of_spin_moments_μB": {"Pu": 2.55}}, "without_it_on_the_same_k_points": {"sizes_of_spin_moments_μB": {"Pu": 2.7}}, "list_of_orders_from_another_structure_or_filling": [{"order": "the ground state's order (spins opposed in half of the Pu–Pu pairs at 4.44 Å and half at 7.56 Å)", "energy_meV_per_magnetic_atom": -173}, {"order": "spins opposed in all of the Pu–Pu pairs at 4.44 Å and half at 7.56 Å", "energy_meV_per_magnetic_atom": -159}, {"order": "parallel spins", "energy_meV_per_magnetic_atom": 0}, {"order": "spins opposed in none of the Pu–Pu pairs at 4.44 Å and all at 7.56 Å", "energy_meV_per_magnetic_atom": 0.2}]}, "structure": {"cell": {"a": 4.468, "c": 13.699}, "sites": [["Cs", "2a", 0, 0, 0], ["Ba", "2a", 0, 0, 0.2878], ["Pu", "2a", 0, 0, 0.6495], ["O", "2a", 0, 0, 0.5049], ["O", "2a", 0, 0, 0.7943], ["O", "4b", 0, 0.5, 0.1652]], "relaxed_in": "r²SCAN", "starting_structure": "a calculated one from the Alexandria database"}, "ground_state": {"method": "r²SCAN", "program": "dft", "energy_above_hull_meV_per_atom": 18}, "notes_on_the_results": {"notes": ["By their coarse meshes of k-points, the list's energies can be several meV off.", "Spins are opposed in half of the Pu–Pu pairs at 4.47 Å and in all at 6.32 Å. The spins form alternating (101) layers, 4.2 Å apart. The pairs that O bridges at over 140° are Pu–O–Pu at 4.47 Å (169°), half opposed.", "This is the lowest state found from nine collinear starts. The list's distances and energies, per Pu, are from rougher runs with fewer k-points, on the structure to which parallel spins first relaxed. With the two compared states relaxed and with the full k-points, this state lies 7.4 meV per Pu below parallel spins. The list leaves out the state without moments, which lies at +1413. In the list, the states at 0 and +0.2 are metals.", "Parallel spins gain 192 meV per Pu on leaving the crystal's symmetry, under which the electrons share a degenerate level's orbitals equally. That comes from filling some of those orbitals rather than others, together with the distortion, and mostly from the filling if the atoms hardly move. The comparison of the orders allows for it.", "Spin–orbit coupling, which the search of orders leaves out, splits an f shell's levels by itself, so the real crystal may gain nothing by distorting.", "In its magnetic order, a distortion shifts atoms by up to 0.03 Å, which is averaged out in the structure that is given.", "The list is from before parallel spins gained 192 meV per Pu, so its differences hold much of that gain, and aren't couplings of the spins."]}}